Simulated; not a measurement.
{"formula": "Ca2Rh3AuSn4", "space_group": "P-4m2", "property": "Mössbauer parameters", "of": {"nucleus": "119Sn"}, "method": {"name": "r²SCAN", "program": "dft", "known_error": "In our tests its isomer shifts missed 27 measured ones by 0.12 mm/s on average, and its splittings were typically a quarter off, and too large for tin(II)."}, "notes": ["The parameters are for atoms at rest. Velocities are for the γ ray of 23.87 keV. The splitting has the sign of eQVzz, for the excited level's tabulated quadrupole moment Q of −132 mb (Stone, IAEA, INDC(NDS)-0833, 2021). A site's number counts its element's sites in the structure's order.", "The isomer shift is against CaSnO₃ or SnO₂, from the density at the nucleus by a straight line that is fitted to the measured shifts of 27 sites. How well it ranks similar crystals hasn't been tested.", "Spin–orbit coupling is left out, which can move the gradients at and beside Au and Sn. In our tests it moved some heavy elements' by next to nothing, and Bi's in Bi₂Se₃ by over half."], "values": {"sites": {"Sn1": {"isomer_shift_mm_per_s": 1.67, "quadrupole_splitting_mm_per_s": 0.55, "Vzz_1e21_V_per_m2": -6.65, "asymmetry": 0, "Vzz_axis": "along c"}, "Sn2": {"isomer_shift_mm_per_s": 1.68, "quadrupole_splitting_mm_per_s": 0.64, "Vzz_1e21_V_per_m2": -7.75, "asymmetry": 0, "Vzz_axis": "along c"}, "Sn3": {"isomer_shift_mm_per_s": 1.73, "quadrupole_splitting_mm_per_s": -0.62, "Vzz_1e21_V_per_m2": 7.13, "asymmetry": 0.58, "Vzz_axis": "at right angles to c"}}, "mean_isomer_shift_mm_per_s": 1.7}, "structure": {"cell": {"a": 4.526, "c": 10.742}, "sites": [["Ca", "2g", 0, 0.5, 0.248], ["Rh", "1a", 0, 0, 0], ["Rh", "2g", 0, 0.5, 0.6272], ["Au", "1b", 0.5, 0.5, 0], ["Sn", "1c", 0.5, 0.5, 0.5], ["Sn", "1d", 0, 0, 0.5], ["Sn", "2g", 0, 0.5, 0.8661]], "relaxed_in": "r²SCAN", "starting_structure": "a calculated one from the Alexandria database"}, "ground_state": {"method": "r²SCAN", "program": "dft", "energy_above_hull_meV_per_atom": 90, "magnetic_order": "none"}, "notes_on_the_results": {"notes": ["By Löwdin's projections, Sn1's valence shell holds 1.36 s and 2.73 p electrons, of which the p orbital along the axis of Vzz holds 1.03 electrons, and the two across it 0.85 each on average; Sn2's valence shell holds 1.36 s and 2.73 p electrons, of which the p orbital along the axis of Vzz holds 1.03 electrons, and the two across it 0.85 each on average; Sn3's valence shell holds 1.44 s and 2.95 p electrons, of which the p orbital along the axis of Vzz holds 1.01 electrons, and the two across it 0.97 each on average. These counts move charge from anions to cations, so they compare only between sites with like neighbours, and to about 0.03 electron. In our tests an imbalance of under 0.2 electron followed the gradient poorly. In a few test crystals an s electron was worth about +3.6 mm/s of shift, and a p electron −0.4."]}, "run_times": {"this_property": ["r²SCAN single point with electric field gradients (10 atoms, 1,800 k-points): 30 s on 16 vCPUs (AMD EPYC).", "r²SCAN single point with electric field gradients (10 atoms, 784 k-points): 65 s on 4 vCPUs (Intel Xeon).", "r²SCAN single point (10 atoms, 384 k-points): 49 s on 4 vCPUs (Intel Xeon).", "Together these used 16 vCPU-minutes."]}}